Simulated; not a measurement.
{"formula": "IrPS", "space_group": "Pca2_1", "property": "refractive index and optical absorption", "method": {"name": "r²SCAN by independent particles, moved to HSE06's gap, without excitons, local fields, phonons or spin–orbit coupling", "program": "dft", "known_error": "In our tests on 54 crystals with direct gaps over 1.2 eV, it missed the refractive index measured below the gap by 3% on average, while Abbe numbers were about a quarter too high, and absorption near the edge was often only half the measured."}, "notes": ["If this gap lies between the filled and the empty d levels of Ir, excitations within that shell can absorb light far below it.", "The onsets share the error of HSE06's gap. In our tests on nine compounds of Pd, Pt or Ir without moments, none an oxide, fluoride or chloride, HSE06 missed the measured gap by 0.3 eV on average, either way.", "Coordinates of k are in the reciprocal axes of the conventional cell.", "The remaining notes are on the crystal's structure and ground state.", "The gap in r²SCAN is typically 20 to 30% too narrow, by our tests.", "With spin–orbit coupling a gap in r²SCAN is usually too narrow, so it needn't be nearer the real one than the gap without."], "caution": "Some of these results are doubtful; see the notes after them.", "values": {"refractive_index_at_long_wavelengths": 3.43, "electronic_permittivity": 11.8, "refractive_index_at_589_nm": 3.72, "refractive_index_at_589_nm_by_polarisation": {"along a": 3.71, "along b": 3.73, "along c": 3.71}, "birefringence_at_long_wavelengths": 0.015, "birefringence_at_589_nm": 0.027, "abbe_number": 11, "onset_of_direct_absorption_at_1_per_μm_eV": 3.33, "onset_above_band_gap_eV": 0.76, "onset_of_direct_absorption_at_10_per_μm_eV": 3.41, "direct_absorption_at_589_nm_per_μm": 0, "efficiency_of_an_ideal_solar_cell_0.5_μm_thick_by_direct_absorption_percent": 1.5}, "structure": {"cell": {"a": 5.666, "b": 5.691, "c": 5.652}, "sites": [["Ir", "4a", 0.008, 0.2417, 0], ["P", "4a", 0.112, 0.1337, 0.3848], ["S", "4a", 0.1095, 0.642, 0.105]], "relaxed_in": "r²SCAN", "starting_structure": "a calculated one from the Open Quantum Materials Database"}, "ground_state": {"method": "r²SCAN", "program": "dft", "energy_above_hull_meV_per_atom": 0, "magnetic_order": "none"}, "notes_on_the_results": {"notes": ["Every transition is moved up by 0.64 eV, which makes the least direct gap 3.33 eV, as in HSE06. The band gap in HSE06 is 2.56 eV, and without phonons nothing is absorbed between the two.", "The transition across r²SCAN's least direct gap, at a point near k = (0.32, 0.46, 0), is allowed: its Kane energy 2|p|²/m is 1.17 eV, as a mean over polarisations (0.02 along a, 3.5 along b and 0.00 along c).", "The polarisations' onsets lie close together: their spread, from where one reaches 1 per μm to where all do, is 0.03 eV.", "Up to 10 eV, the mean ε₂, smoothed by 0.1 eV, has a peak of 22 at 4.4 eV.", "Sunlight (AM1.5G) offers 5.5 mA/cm² above the band gap of 2.56 eV, of which a film 500 nm thick on a mirror, with no reflection at its front, absorbs 0.8 by direct transitions. With only the radiative loss of a perfect absorber with that gap, a film's efficiency would be 1.5%. With so indirect a gap a real film also absorbs with a phonon's help, as silicon does, and could be far more efficient.", "Spin–orbit coupling, which is left out, narrows the least direct gap by 0.15 eV, and may move the onsets by as much."]}, "run_times": {"this_property": ["HSE06 single point with band energies (12 atoms, 54 k-points, bands at 10 k-points): 22 s on 16 vCPUs (AMD EPYC).", "r²SCAN single point with independent-particle optics (12 atoms, 96 k-points, 48-point k-mesh for the optics, 115 bands, k·p interpolation between the k-points): 44 s on 4 vCPUs (AMD EPYC).", "r²SCAN single point with independent-particle optics (12 atoms, 96 k-points, 1 k-point for the optics, 40 empty bands): 15 s on 4 vCPUs (AMD EPYC).", "Together these used 9.8 vCPU-minutes."]}}